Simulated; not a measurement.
{"material": "monolayer HfSe₂ on NiTe₂", "family": "contacts to monolayer semiconductors", "design": {"channel": "HfSe2", "contact": "NiTe2", "face": null}, "system": "monolayer HfSe₂ on NiTe₂", "channel": "HfSe₂", "contact": "NiTe₂", "contact_structure": "1T", "contact_face": "(0001)", "method": "One unstrained sheet on a slab of the contact, relaxed in r²SCAN+rVV10 by our DFT code, with 0.1 eV of Gaussian smearing, from a structure that the learned potential PET-MAD had chosen and relaxed. The free sheet's HSE06 band edges, with spin–orbit shifts from r²SCAN in VASP, are placed by the electrostatic potential at the sheet's innermost atoms. The values are the cells' weighted mean.", "check_against_measurements": {"summary": "Against published spectra of 18 monolayers on clean conductors (such as those of Bruix et al.), hole barriers were 0.20 eV off (root mean square, and 0.64 at worst), and the change from one channel to another 0.13 eV off, while three monolayer transistors' electron barriers (Xing et al. and Liu et al.) were 0.16 to 0.63 eV under the calculated ones. The change from one contact to another is much less sure: in those spectra it was 0.23 eV off, no better than predicting no change (0.20), and in devices, mostly of thicker flakes that were calculated as one sheet, it was 0.34 eV off against 0.42, a gain that rests on one laboratory's series, with only 5 of 14 large calculated changes measured at half their size or more. One more measured contact gave no result, as its relaxation didn't settle. A later comparison, with one spectrum each of MoSSe, WSSe, PtTe₂, phosphorene, arsenene and PbI₂ (such as that of Sakano et al.), was worse: their hole barriers were 0.38 eV off (0.73 for phosphorene), and a change of channel 0.41 eV, against 0.73 for predicting none. Beyond those, only the dichalcogenides of Mo and W, PtSe₂, InSe and GaSe were compared. The other properties, the metallic compounds and most of the other contacts weren't.", "properties": {"electron barrier": {"bar": "missed, with an error of 0.23 eV in a change of contact in spectra, against 0.20 for predicting no change, though it met the bar in devices and, over all the spectra, for a change of channel", "least_change_taken_as_resolved": "0.45 eV"}, "hole barrier": {"bar": "missed, with an error of 0.23 eV in a change of contact in spectra, against 0.20 for predicting no change, though it met the bar in devices and, over all the spectra, for a change of channel", "least_change_taken_as_resolved": "0.45 eV"}}, "failed": {"a barrier's change between two contacts, against spectra": "an error in a change of 0.23 eV, against a bar of 0.40 and 0.20 for predicting no change, though it beat that against devices"}}, "limits": "This is an ideal, clean and static contact to an undoped sheet, unlike a metal that is evaporated straight onto one. The free sheet's edges are moved rigidly, which leaves out the contact's screening of the gap and the mixing of their states. Barriers read from transistors can be far lower. Only pure Fe, Co and Ni have spin, and no charge density wave is looked for, though a contact's free top layer can relax into one. The sheet can shift one thin slab's work function by up to about 0.3 eV.", "definitions": "The electron barrier is the sheet's conduction edge less the Fermi level, and the hole barrier the Fermi level less its valence edge. The spacing is between the two facing planes of atoms. The work of separation parts the two without letting either relax.", "free_sheet": {"structure": "1T", "lattice_A": [3.754, 3.754], "ionisation_energy_eV": 5.908, "electron_affinity_eV": 4.772}, "values": {"electron_barrier_eV": 0.247, "hole_barrier_eV": 0.889, "work_function_of_slab_underside_eV": 4.648, "vacuum_level_change_on_adding_sheet_eV": 0.351, "rigid_work_of_separation_J_per_m2": 0.296, "spacing_between_outer_planes_A": 3.344}, "cells": [{"contact_thickness": "2 layers", "contact_strains": [-0.025, -0.025], "area_A2": 12.21, "weight": 0.373, "values": {"electron_barrier_eV": 0.232, "hole_barrier_eV": 0.904, "work_function_of_slab_underside_eV": 4.646, "vacuum_level_change_on_adding_sheet_eV": 0.338, "rigid_work_of_separation_J_per_m2": 0.325, "spacing_between_outer_planes_A": 3.238}, "largest_force_eV_per_A": 0.004, "structure_from_learned_potential": {"cell_A": [[3.754, 0.0, 0.0], [-1.877, 3.251, 0.0], [0.0, 0.0, 28.665]], "symbols": ["Hf", "Se", "Se", "Te", "Ni", "Te", "Te", "Ni", "Te"], "positions_A": [[1.883, 1.124, 20.119], [1.883, 3.294, 21.665], [3.76, 2.207, 18.552], [0.001, 0.001, 15.391], [1.88, 1.082, 14.024], [0.002, 2.167, 12.668], [0.0, 0.0, 9.738], [1.877, 1.084, 8.391], [0.0, 2.168, 7.0]]}, "structure_after_dft": {"cell_A": [[3.754, 0.0, 0.0], [-1.877, 3.251, 0.0], [0.0, 0.0, 28.665]], "symbols": ["Hf", "Se", "Se", "Te", "Ni", "Te", "Te", "Ni", "Te"], "positions_A": [[1.882, 1.117, 20.123], [1.882, 3.284, 21.677], [3.76, 2.2, 18.556], [-0.002, 0.003, 15.318], [1.875, 1.086, 13.955], [-0.002, 2.17, 12.634], [0.0, 0.0, 9.76], [1.877, 1.084, 8.436], [0.0, 2.168, 7.057]]}}, {"contact_thickness": "2 layers", "contact_strains": [0.0149, 0.0149], "area_A2": 158.7, "weight": 0.627, "values": {"electron_barrier_eV": 0.256, "hole_barrier_eV": 0.88, "work_function_of_slab_underside_eV": 4.649, "vacuum_level_change_on_adding_sheet_eV": 0.359, "rigid_work_of_separation_J_per_m2": 0.279, "spacing_between_outer_planes_A": 3.407}, "largest_force_eV_per_A": 0.028, "structure_from_learned_potential": {"cell_A": [[-9.386, -9.754, 0.0], [3.754, -13.006, 0.0], [0.0, 0.0, 28.419]], "symbols": ["Hf", "Se", "Se", "Hf", "Se", "Se", "Hf", "Se", "Se", "Hf", "Se", "Se", "Hf", "Se", "Se", "Hf", "Se", "Se", "Hf", "Se", "Se", "Hf", "Se", "Se", "Hf", "Se", "Se", "Hf", "Se", "Se", "Hf", "Se", "Se", "Hf", "Se", "Se", "Hf", "Se", "Se", "Te", "Te", "Te", "Te", "Te", "Te", "Te", "Te", "Te", "Te", "Te", "Te", "Ni", "Ni", "Ni", "Ni", "Ni", "Ni", "Ni", "Ni", "Ni", "Ni", "Ni", "Ni", "Te", "Te", "Te", "Te", "Te", "Te", "Te", "Te", "Te", "Te", "Te", "Te", "Te", "Te", "Te", "Te", "Te", "Te", "Te", "Te", "Te", "Te", "Te", "Te", "Ni", "Ni", "Ni", "Ni", "Ni", "Ni", "Ni", "Ni", "Ni", "Ni", "Ni", "Ni", "Te", "Te", "Te", "Te", "Te", "Te", "Te", "Te", "Te", "Te", "Te", "Te"], "positions_A": [[-7.764, -34.662, 19.849], [-7.761, -32.497, 21.41], [-5.893, -33.573, 18.285], [-9.642, -31.403, 19.87], [-9.637, -29.23, 21.418], [-7.758, -30.317, 18.33], [-11.502, -28.14, 19.857], [-11.5, -25.971, 21.398], [-9.605, -27.067, 18.309], [-5.881, -31.42, 19.87], [-5.86, -29.246, 21.419], [-4.008, -30.337, 18.296], [-7.743, -28.153, 19.887], [-7.738, -25.965, 21.406], [-5.863, -27.094, 18.308], [-9.619, -24.896, 19.849], [-9.622, -22.724, 21.389], [-7.738, -23.83, 18.268], [-3.985, -28.172, 19.862], [-3.991, -25.986, 21.396], [-2.12, -27.082, 18.28], [-5.859, -24.908, 19.84], [-5.871, -22.729, 21.374], [-3.988, -23.822, 18.264], [-7.752, -21.658, 19.825], [-7.739, -19.498, 21.39], [-5.876, -20.566, 18.254], [-2.121, -24.91, 19.841], [-2.14, -22.736, 21.393], [-0.252, -23.807, 18.291], [-3.999, -21.647, 19.825], [-3.999, -19.486, 21.386], [-2.11, -20.546, 18.287], [-5.873, -18.407, 19.836], [-5.858, -16.243, 21.396], [-3.986, -17.313, 18.277], [-3.992, -15.149, 19.838], [-4.002, -12.983, 21.395], [-2.113, -14.061, 18.277], [-0.006, 0.005, 14.951], [-4.716, -4.88, 14.897], [-0.962, -3.773, 14.902], [-5.615, -8.698, 14.919], [-1.859, -7.579, 14.874], [1.888, -6.459, 14.9], [-6.558, -12.456, 14.917], [-2.793, -11.39, 14.903], [0.959, -10.27, 14.922], [-3.76, -15.162, 14.912], [-0.023, -14.083, 14.919], [-4.685, -18.952, 14.931], [-8.759, -11.904, 13.643], [-4.072, -7.051, 13.626], [-0.308, -5.937, 13.611], [-4.991, -10.845, 13.62], [-1.232, -9.758, 13.618], [-6.875, -18.404, 13.635], [-5.937, -14.61, 13.609], [-2.19, -13.552, 13.61], [1.567, -12.46, 13.653], [-3.145, -17.335, 13.618], [-3.148, -3.244, 13.622], [-7.822, -8.128, 13.662], [-7.19, -10.284, 12.382], [-2.512, -5.409, 12.359], [1.257, -4.304, 12.357], [-3.43, -9.215, 12.359], [0.324, -8.113, 12.36], [-5.324, -16.779, 12.352], [-4.37, -12.998, 12.341], [-0.614, -11.926, 12.363], [3.132, -10.829, 12.393], [-1.578, -15.714, 12.348], [-1.567, -1.614, 12.38], [-6.269, -6.503, 12.376], [0.0, 0.0, 9.56], [-4.693, -4.877, 9.56], [-0.939, -3.793, 9.56], [-5.632, -8.671, 9.56], [-1.877, -7.587, 9.56], [1.877, -6.503, 9.56], [-6.57, -12.464, 9.56], [-2.816, -11.38, 9.56], [0.939, -10.296, 9.56], [-3.754, -15.174, 9.56], [0.0, -14.09, 9.56], [-4.693, -18.967, 9.56], [-8.76, -11.922, 8.301], [-4.067, -7.045, 8.301], [-0.313, -5.961, 8.301], [-5.006, -10.838, 8.301], [-1.252, -9.754, 8.301], [-6.883, -18.425, 8.301], [-5.945, -14.632, 8.301], [-2.19, -13.548, 8.301], [1.564, -12.464, 8.301], [-3.129, -17.341, 8.301], [-3.129, -3.252, 8.301], [-7.822, -8.129, 8.301], [-7.196, -10.296, 7.0], [-2.503, -5.419, 7.0], [1.252, -4.335, 7.0], [-3.442, -9.212, 7.0], [0.313, -8.129, 7.0], [-5.319, -16.799, 7.0], [-4.38, -13.006, 7.0], [-0.626, -11.922, 7.0], [3.129, -10.838, 7.0], [-1.564, -15.715, 7.0], [-1.564, -1.626, 7.0], [-6.257, -6.503, 7.0]]}, "structure_after_dft": {"cell_A": [[-9.386, -9.754, 0.0], [3.754, -13.006, 0.0], [0.0, 0.0, 28.419]], "symbols": ["Hf", "Se", "Se", "Hf", "Se", "Se", "Hf", "Se", "Se", "Hf", "Se", "Se", "Hf", "Se", "Se", "Hf", "Se", "Se", "Hf", "Se", "Se", "Hf", "Se", "Se", "Hf", "Se", "Se", "Hf", "Se", "Se", "Hf", "Se", "Se", "Hf", "Se", "Se", "Hf", "Se", "Se", "Te", "Te", "Te", "Te", "Te", "Te", "Te", "Te", "Te", "Te", "Te", "Te", "Ni", "Ni", "Ni", "Ni", "Ni", "Ni", "Ni", "Ni", "Ni", "Ni", "Ni", "Ni", "Te", "Te", "Te", "Te", "Te", "Te", "Te", "Te", "Te", "Te", "Te", "Te", "Te", "Te", "Te", "Te", "Te", "Te", "Te", "Te", "Te", "Te", "Te", "Te", "Ni", "Ni", "Ni", "Ni", "Ni", "Ni", "Ni", "Ni", "Ni", "Ni", "Ni", "Ni", "Te", "Te", "Te", "Te", "Te", "Te", "Te", "Te", "Te", "Te", "Te", "Te"], "positions_A": [[-7.75, -34.661, 19.842], [-7.754, -32.504, 21.418], [-5.885, -33.563, 18.28], [-9.629, -31.406, 19.874], [-9.638, -29.233, 21.428], [-7.751, -30.315, 18.332], [-11.506, -28.149, 19.856], [-11.505, -25.973, 21.395], [-9.605, -27.073, 18.306], [-5.87, -31.411, 19.876], [-5.856, -29.242, 21.429], [-4.009, -30.332, 18.292], [-7.746, -28.151, 19.894], [-7.741, -25.963, 21.411], [-5.871, -27.088, 18.306], [-9.625, -24.899, 19.841], [-9.618, -22.73, 21.389], [-7.741, -23.825, 18.261], [-3.988, -28.154, 19.858], [-3.988, -25.98, 21.396], [-2.123, -27.079, 18.268], [-5.867, -24.899, 19.836], [-5.87, -22.728, 21.382], [-3.993, -23.82, 18.257], [-7.747, -21.653, 19.817], [-7.734, -19.5, 21.396], [-5.872, -20.566, 18.248], [-2.117, -24.902, 19.831], [-2.137, -22.739, 21.398], [-0.246, -23.802, 18.284], [-3.996, -21.65, 19.82], [-4.002, -19.488, 21.39], [-2.104, -20.553, 18.288], [-5.87, -18.402, 19.828], [-5.858, -16.24, 21.392], [-3.984, -17.318, 18.266], [-3.993, -15.148, 19.827], [-3.999, -12.984, 21.387], [-2.111, -14.059, 18.264], [-0.004, 0.002, 14.905], [-4.712, -4.879, 14.859], [-0.958, -3.782, 14.862], [-5.615, -8.689, 14.877], [-1.868, -7.58, 14.842], [1.888, -6.467, 14.864], [-6.559, -12.463, 14.88], [-2.801, -11.39, 14.869], [0.949, -10.274, 14.884], [-3.759, -15.162, 14.876], [-0.025, -14.088, 14.883], [-4.686, -18.949, 14.89], [-8.759, -11.911, 13.604], [-4.071, -7.045, 13.58], [-0.308, -5.945, 13.575], [-4.997, -10.842, 13.585], [-1.242, -9.755, 13.583], [-6.876, -18.409, 13.598], [-5.938, -14.616, 13.572], [-2.193, -13.547, 13.575], [1.563, -12.459, 13.616], [-3.138, -17.331, 13.581], [-3.142, -3.243, 13.584], [-7.822, -8.125, 13.618], [-7.194, -10.288, 12.35], [-2.508, -5.409, 12.324], [1.257, -4.314, 12.326], [-3.437, -9.216, 12.326], [0.322, -8.122, 12.33], [-5.322, -16.788, 12.322], [-4.374, -13.0, 12.31], [-0.617, -11.925, 12.334], [3.13, -10.834, 12.363], [-1.574, -15.711, 12.317], [-1.565, -1.614, 12.35], [-6.27, -6.501, 12.34], [0.0, 0.0, 9.598], [-4.693, -4.877, 9.598], [-0.939, -3.793, 9.598], [-5.632, -8.671, 9.598], [-1.877, -7.587, 9.598], [1.877, -6.503, 9.598], [-6.57, -12.464, 9.598], [-2.816, -11.38, 9.598], [0.939, -10.296, 9.598], [-3.754, -15.174, 9.598], [0.0, -14.09, 9.598], [-4.693, -18.967, 9.598], [-8.76, -11.922, 8.338], [-4.067, -7.045, 8.338], [-0.313, -5.961, 8.338], [-5.006, -10.838, 8.338], [-1.252, -9.754, 8.338], [-6.883, -18.425, 8.338], [-5.945, -14.632, 8.338], [-2.19, -13.548, 8.338], [1.564, -12.464, 8.338], [-3.129, -17.341, 8.338], [-3.129, -3.252, 8.338], [-7.822, -8.129, 8.338], [-7.196, -10.296, 7.044], [-2.503, -5.419, 7.044], [1.252, -4.335, 7.044], [-3.442, -9.212, 7.044], [0.313, -8.129, 7.044], [-5.319, -16.799, 7.044], [-4.38, -13.006, 7.044], [-0.626, -11.922, 7.044], [3.129, -10.838, 7.044], [-1.564, -15.715, 7.044], [-1.564, -1.626, 7.044], [-6.257, -6.503, 7.044]]}}], "notes_on_the_results": {"notes": ["in the slab's own method the sheet's conduction edge lies at +0.08 eV from the Fermi level, so with 0.1 eV of smearing electrons enter that band and hold the Fermi level there; the electron barrier uses HSE06's edge with its spin–orbit shift, which lies at +0.17 eV from that one"]}, "run_times": ["starting structure from the learned potential PET-MAD, 2 runs (9 to 111 atoms): 15 to 25 s each on 16 vCPUs (AMD EPYC).", "r²SCAN+rVV10 relaxation in our DFT code (9 atoms): 41 s on 16 vCPUs (AMD EPYC).", "r²SCAN+rVV10 single point in our DFT code (9 atoms): 44 s on 16 vCPUs (Intel Xeon).", "r²SCAN+rVV10 single points on the whole and its two parts in our DFT code (9 atoms): 33 s on 16 vCPUs (Intel Xeon).", "r²SCAN+rVV10 relaxation in our DFT code (111 atoms): 522 s on 60 vCPUs (AMD EPYC).", "r²SCAN+rVV10 single point in our DFT code (111 atoms): 368 s on 60 vCPUs (Intel Xeon).", "r²SCAN+rVV10 single points on the whole and its two parts in our DFT code (111 atoms): 321 s on 60 vCPUs (Intel Xeon)."]}